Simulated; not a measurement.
{"formula": "NiPd5P", "space_group": "P4/mmm", "property": "magnetic ground state among collinear orders", "method": {"name": "r²SCAN", "program": "dft", "known_error": "On metals of V to Ni other than oxides and halides in our tests, it told rightly whether a magnet has a net moment or is an antiferromagnet in 82 of 96, made strong magnets' net moments 14% too large on average, and gave moments to 13 of 22 that have no magnetic order. Its competing phases and elements may have used any of our builds. Put on one zero, their energies agreed within 0.13 meV per atom in nine of ten, but about one magnetic run in fifty ended in another state."}, "notes": ["The moments are spins alone, and a site's is that within a sphere whose radius is about 0.4 of its atom's shortest bond.", "A label such as Pd2 counts that element's sites, in the structure's order.", "Plain r²SCAN's moments in the antiferromagnetic metals that we tested were about right where the measured ones are large, but 1 to 2 μB too high where those are about 2 μB or less. Plain r²SCAN also gives moments, small or large, to many metals that have no magnetic order."], "caution": "Some of these results are doubtful; see the notes after them.", "values": {"magnetic_order": "antiferromagnetic", "kind_of_order_is_decided_in_this_method": true, "net_moment_μB_per_formula_unit": 0.0, "site_moments_μB": {"Ni": [1.36, -1.36], "Pd2": [0.08, -0.08, 0.0]}, "list_of_orders_from_another_structure_or_filling": [{"order": "the ground state's order (spins opposed in half of the Ni–Ni pairs at 3.88 Å and all at 6.74 Å)", "energy_meV_per_magnetic_atom": -124}, {"order": "spins opposed in half of the Ni–Ni pairs at 3.88 Å and none at 6.74 Å", "energy_meV_per_magnetic_atom": -79}, {"order": "spins opposed in all of the Ni–Ni pairs at 3.88 Å and none at 6.74 Å", "energy_meV_per_magnetic_atom": -56}, {"order": "spins opposed in all of the Ni–Ni pairs at 3.88 Å and all at 6.74 Å", "energy_meV_per_magnetic_atom": -44}, {"order": "parallel spins (1.0 μB on Ni)", "energy_meV_per_magnetic_atom": 0}]}, "structure": {"cell": {"a": 3.889, "c": 6.742}, "sites": [["Ni", "1a", 0, 0, 0], ["Pd", "1c", 0.5, 0.5, 0], ["Pd", "4i", 0, 0.5, 0.2902], ["P", "1d", 0.5, 0.5, 0.5]], "relaxed_in": "r²SCAN", "starting_structure": "a calculated one from the Open Quantum Materials Database"}, "ground_state": {"method": "r²SCAN", "program": "dft", "energy_above_hull_meV_per_atom": 44}, "notes_on_the_results": {"notes": ["By their coarse meshes of k-points, the list's energies can be several meV off.", "Spins are opposed in half of the Ni–Ni pairs at 3.89 Å and in all at 5.50 Å. The spins form alternating (101) layers, 3.4 Å apart.", "This is the lowest state found from seven collinear starts. The list's distances and energies, per Ni, are from rougher runs with fewer k-points, on the structure to which parallel spins first relaxed. With the two compared states relaxed and with the full k-points, this state lies 22 meV per Ni below parallel spins. The list leaves out further states, from −11.6 up.", "Parallel spins gain 54 meV per Ni by a distortion that changes the crystal's symmetry, to which an opposed order led, and the comparison allows for that.", "In its magnetic order, a distortion strains the crystal by up to 0.8% and shifts atoms by up to 0.01 Å, which is averaged out in the structure that is given.", "The list is from before parallel spins gained 54 meV per Ni, so its differences hold much of that gain, and aren't couplings of the spins."]}}